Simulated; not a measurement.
{"formula": "Cs3Cd2SnCl9", "space_group": "P-3m1", "property": "relaxed structure and formation energy", "method": {"name": "r²SCAN+rVV10", "program": "dft"}, "notes": ["A learned potential took the relaxation's first steps, and DFT finished it. No distortion of lower symmetry was looked for, except any that an order of spins or orbitals brings, so the crystal may be unstable against one.", "The values with spin–orbit coupling rest on a further run, with no atom moved. All the others leave it out.", "The hull is built from a list of measured and predicted phases of these elements, in the same method. Most of those were relaxed by a learned potential and then loosely by DFT, which in a few left the potential's cell as it was.", "A label such as Cs1 counts that element's sites, in the structure's order.", "The formation energy is relative to bcc Cs, hcp Cd, grey Sn and Cl₂ molecules.", "Our list of phases has no other structure of this formula, so none was compared.", "The gap of a halide in r²SCAN+rVV10 is typically 25 to 35% too narrow, by our tests."], "values": {"formation_energy_eV_per_atom": -1.811, "energy_above_hull_meV_per_atom": 6, "cohesive_energy_eV_per_atom": 3.16, "band_gap_eV": 1.77, "gap_is_direct": false, "least_direct_gap_eV": 2.84, "density_g_per_cm3": 3.91, "volume_Å3_per_atom": 30.05, "magnetic_order": "none", "formation_energy_with_spin_orbit_eV_per_atom": -1.808, "band_gap_with_spin_orbit_eV": 1.75, "least_direct_gap_with_spin_orbit_eV": 2.82, "dimensions_of_bonding": 3, "is_polar": false, "nearest_neighbours_Å": {"Cd–Cl": 2.61, "Sn–Cl": 2.75, "Cs–Cl": 3.74}, "neighbours": {"Cs1": "12 Cl (6 at 3.74 and 6 at 3.76 Å) [CsCl₁₂ cuboctahedron]", "Cs2": "12 Cl (3 at 3.74, 6 at 3.76 and 3 at 3.80 Å) [CsCl₁₂ cuboctahedron]", "Cd": "6 Cl (3 at 2.61 and 3 at 2.62 Å) [CdCl₆ octahedron]", "Sn": "6 Cl at 2.75 Å [SnCl₆ octahedron]", "Cl1": "2 Cd at 2.62 Å (180° apart) and 4 Cs (2 at 3.74 and 2 at 3.76 Å)", "Cl2": "1 Cd at 2.61 Å, 1 Sn at 2.75 Å (Cd–Cl–Sn 180°) and 4 Cs (1 at 3.74, 2 at 3.76 and 1 at 3.80 Å)"}, "lowest_mixture_of_other_formulas": [{"formula": "CsCdCl3", "space_group": "P6_3/mmc", "share_of_atoms": 0.667, "formation_energy_eV_per_atom": -1.864, "structure_is_from": "the Materials Project"}, {"formula": "CsSnCl3", "space_group": "P2_1/c", "share_of_atoms": 0.333, "formation_energy_eV_per_atom": -1.724, "structure_is_from": "the Materials Project"}], "energy_above_that_mixture_meV_per_atom": 6}, "structure": {"cell": {"a": 7.512, "c": 9.222}, "sites": [["Cs", "1a", 0, 0, 0], ["Cs", "2d", "1/3", "2/3", 0.331], ["Cd", "2d", "1/3", "2/3", 0.8415], ["Sn", "1b", 0, 0, 0.5], ["Cl", "3e", 0.5, 0, 0], ["Cl", "6i", 0.1717, 0.8283, 0.6747]], "relaxed_in": "r²SCAN+rVV10", "before_relaxation": {"source": "a calculated one from the Alexandria database", "space_group": "P-3m1", "cell": {"a": 7.665, "c": 9.403}, "sites": [["Cs", "1a", 0, 0, 0], ["Cs", "2d", "1/3", "2/3", 0.3294], ["Cd", "2d", "1/3", "2/3", 0.8401], ["Sn", "1b", 0, 0, 0.5], ["Cl", "3e", 0.5, 0, 0], ["Cl", "6i", 0.1712, 0.8288, 0.674]]}}, "notes_on_the_results": {"notes": ["Through its 6 Cl, Cd shares corners with 3 Cd (Cd–Cl–Cd 180°) and 3 Sn. Through its 6 Cl, Sn shares corners with 6 Cd. That count leaves out Cs.", "No moments survive from a start with parallel spins.", "The band gap is indirect, from H to A. The least direct gap lies at M."], "on_the_method": {"known_error": "On compounds with a large volume per atom in our tests, it missed measured formation enthalpies by 0.06 eV per atom and volumes by 1.7% on average. Its competing phases and elements may have used any of our builds. Put on one zero, their energies agreed within 0.13 meV per atom in nine of ten, but about one magnetic run in fifty ended in another state."}}, "run_times": {"relaxation_and_ground_state": ["The learned potential PET-MAD, first guess at the structure, which DFT may not use (15 atoms): 10 s on 4 vCPUs (AMD EPYC).", "r²SCAN+rVV10 single point, 3 runs (15 atoms): from 10 s (18 k-points) to 22 s (100 k-points) on 4 vCPUs (Intel Xeon), summing to 51 s.", "r²SCAN+rVV10 relaxation (15 atoms, 18 k-points, 5 steps): 21 s on 4 vCPUs (Intel Xeon).", "r²SCAN+rVV10 single point with band energies (15 atoms, 18 k-points, bands at 25 k-points): 12 s on 16 vCPUs (Intel Xeon).", "r²SCAN+rVV10 single point with band energies (15 atoms, 18 k-points, bands at 12 k-points): 18 s on 4 vCPUs (Intel Xeon).", "r²SCAN+rVV10+SOC single point with band energies (15 atoms, 18 k-points, bands at 9 k-points): 13 s on 16 vCPUs (Intel Xeon).", "Together these used 13 vCPU-minutes."]}}